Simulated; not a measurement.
{"formula": "C4H14I6N2Pb", "space_group": "P2_1/c", "property": "refractive index and optical absorption", "method": {"name": "r²SCAN+rVV10 by independent particles, moved to HSE06's gap, without excitons, local fields, phonons or spin–orbit coupling", "program": "dft", "known_error": "In our tests on 54 crystals with direct gaps over 1.2 eV, it missed the refractive index measured below the gap by 3% on average, while Abbe numbers were about a quarter too high, and absorption near the edge was often only half the measured."}, "notes": ["Local fields would lower the index and the absorption most for light polarised perpendicular to its layers. In our tests on four layered semiconductors, that index less the one within the layers was 0.2 to 0.6 too high, so a large birefringence may be half the real one, and a small one many times too small or of the wrong sign. If p, d or f levels of Pb and I form a band edge, spin–orbit coupling mixes them, which can shrink the spread between polarisations.", "The onsets share the error of HSE06's gap. In our tests on ten halides of Tl or Pb, HSE06 without spin–orbit coupling missed the measured gap by 0.3 eV on average, either way.", "In our tests on five halides of Tl or Pb, HSE06's gap with the coupling was 0.4 to 1.0 eV narrower than the measured one.", "The remaining notes are on the crystal's structure and ground state.", "Without spin–orbit coupling, the gap in r²SCAN+rVV10 of a halide of Tl or Pb is typically about 10% too narrow.", "With spin–orbit coupling a gap in r²SCAN+rVV10 is usually too narrow, so it needn't be nearer the real one than the gap without."], "caution": "Some of these results are doubtful; see the notes after them.", "structure": {"cell": {"a": 12.493, "b": 8.805, "c": 8.626, "beta": 97.93}, "sites": [["N", "4e", 0.2086, 0.0255, 0.6162], ["H", "4e", 0.1462, 0.5437, 0.0691], ["H", "4e", 0.1948, 0.1342, 0.5719], ["H", "4e", 0.2093, 0.0336, 0.7362], ["H", "4e", 0.2844, 0.7315, 0.6287], ["H", "4e", 0.3069, 0.5437, 0.951], ["H", "4e", 0.3554, 0.6643, 0.2895], ["H", "4e", 0.3744, 0.0569, 0.6139], ["Pb", "2a", 0, 0, 0], ["C", "4e", 0.3149, 0.5313, 0.078], ["C", "4e", 0.3431, 0.6788, 0.1628], ["I", "4e", 0.0557, 0.6981, 0.8155], ["I", "4e", 0.2484, 0.0932, 0.0279], ["I", "4e", 0.4941, 0.7375, 0.6033]], "relaxed_in": "r²SCAN+rVV10", "starting_structure": "a measured one from the Crystallography Open Database"}, "values": {"refractive_index_at_long_wavelengths": 2.05, "electronic_permittivity": 4.2, "refractive_index_at_589_nm": 2.18, "refractive_index_at_589_nm_by_polarisation": {"at 28° from c": 2.11, "along b": 2.16, "at 20° from a": 2.25}, "birefringence_at_long_wavelengths": 0.117, "birefringence_at_589_nm": 0.131, "abbe_number": 9.3, "onset_of_direct_absorption_at_1_per_μm_eV": 2.86, "onset_above_band_gap_eV": 0.04, "onset_of_direct_absorption_at_10_per_μm_eV": 3.39, "direct_absorption_at_589_nm_per_μm": 0, "efficiency_of_an_ideal_solar_cell_0.5_μm_thick_by_direct_absorption_percent": 6.3}, "ground_state": {"method": "r²SCAN+rVV10", "program": "dft", "energy_above_hull_meV_per_atom": 78, "magnetic_order": "none"}, "notes_on_the_results": {"notes": ["Every transition is moved up by 0.31 eV, which makes the least direct gap 2.82 eV, as in HSE06. That is also its band gap.", "The transition across r²SCAN+rVV10's least direct gap, at Γ, is allowed: its Kane energy 2|p|²/m is 1.79 eV, as a mean over polarisations. Another strong transition lies only 0.08 eV higher, and isn't counted.", "Some polarisation reaches 1 per μm at 2.82 eV, and at 3.38 eV all of them do, a spread of 0.56 eV. The first polarisation lies along b and the last nearly perpendicular to the bc plane, 90° apart.", "Up to 10 eV, the mean ε₂, smoothed by 0.1 eV, has peaks of 7.3 at 4.2 eV, 5.6 at 7.5 eV and 6.4 at 7.9 eV.", "Sunlight (AM1.5G) offers 3.0 mA/cm² above the band gap of 2.82 eV, of which a film 500 nm thick on a mirror, with no reflection at its front, absorbs 2.7. With only the radiative loss of a perfect absorber with that gap, a film's efficiency would be 6.3%.", "Spin–orbit coupling, which is left out, narrows the least direct gap by 0.83 eV, and may move the onsets by as much. The absorption at 589 nm could then be much stronger. The Abbe number would be lower, with the edge so near to blue light. A solar cell's efficiency could be far from this one.", "The remaining notes are on the crystal's structure and ground state.", "The ground state's band edges weren't searched for again with spin–orbit coupling, so its gap with that may be too wide."]}, "run_times": {"this_property": ["HSE06 single point with band energies (54 atoms, 8 k-points, bands at 4 k-points): 37 s on 32 vCPUs (AMD EPYC).", "r²SCAN+rVV10 single point with independent-particle optics (54 atoms, 24 k-points, 12-point k-mesh for the optics, 343 bands, k·p interpolation between the k-points): 70 s on 16 vCPUs (AMD EPYC).", "r²SCAN+rVV10 single point with independent-particle optics (54 atoms, 24 k-points, 1 k-point for the optics, 91 empty bands): 48 s on 16 vCPUs (AMD EPYC).", "Together these used 51 vCPU-minutes."]}}